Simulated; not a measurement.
{"formula": "Rh6Zn5In", "space_group": "Immm", "property": "relaxed structure and formation energy", "method": {"name": "r²SCAN", "program": "dft", "known_error": "On alloys and other crystals with few anions or none in our tests, it missed measured formation enthalpies by 0.05 eV per atom and volumes by 1.5% on average. Its competing phases and elements may have used any of our builds. Put on one zero, their energies agreed within 0.13 meV per atom in nine of ten, but about one magnetic run in fifty ended in another state."}, "notes": ["A learned potential took the relaxation's first steps, and DFT finished it. No distortion of lower symmetry was looked for, except any that an order of spins or orbitals brings, so the crystal may be unstable against one.", "The hull is built from a list of measured and predicted phases of these elements, in the same method. Most of those were relaxed by a learned potential and then loosely by DFT, which in a few left the potential's cell as it was.", "In our tests the cohesive energies of 22 transition metals missed by 0.4 eV per atom on average, and a compound carries its elements' errors in proportion.", "The states at the Fermi level are averaged over about 0.1 eV.", "A label such as Rh1 counts that element's sites, in the structure's order.", "The formation energy is relative to fcc Rh, hcp Zn and tetragonal In.", "Our list of phases has no other structure of this formula, so none was compared."], "values": {"formation_energy_eV_per_atom": -0.456, "energy_above_hull_meV_per_atom": 4, "cohesive_energy_eV_per_atom": 3.99, "band_gap_eV": 0.0, "states_at_fermi_level_per_eV_per_atom": 0.42, "unenhanced_sommerfeld_coefficient_mJ_per_K2_per_mol_of_atoms": 0.99, "density_g_per_cm3": 10.59, "volume_Å3_per_atom": 13.83, "magnetic_order": "none", "dimensions_of_bonding": 3, "is_polar": false, "nearest_neighbours_Å": {"Rh–Zn": 2.58, "Rh–In": 2.66}, "neighbours": {"Rh1": "6 Zn (2 at 2.58, 2 at 2.59 and 2 at 2.64 Å), 2 In at 2.66 Å and 5 Rh (1 at 2.88 and 4 at 3.06 Å)", "Rh2": "7 Zn at 2.58 to 2.64 Å, 1 In at 2.68 Å and 6 Rh (3 at 2.96, 2 at 3.06 and 1 at 3.10 Å)", "Zn1": "8 Rh (4 at 2.58 and 4 at 2.64 Å), 2 In at 3.03 Å and 4 Zn at 3.04 Å", "Zn2": "8 Rh (4 at 2.59 and 4 at 2.60 Å) and 6 Zn (2 at 3.02, 2 at 3.03 and 2 at 3.04 Å)", "Zn3": "8 Rh (2 at 2.58 and 6 at 2.64 Å), 2 In at 3.01 Å and 4 Zn (2 at 3.02 and 2 at 3.03 Å)", "In": "8 Rh (4 at 2.66 and 4 at 2.68 Å) and 6 Zn (4 at 3.01 and 2 at 3.03 Å)"}, "lowest_mixture_of_other_formulas": [{"formula": "RhZn", "space_group": "Pm-3m", "share_of_atoms": 0.667, "formation_energy_eV_per_atom": -0.436, "structure_is_from": "the Materials Project"}, {"formula": "Rh2ZnIn", "space_group": "Fm-3m", "share_of_atoms": 0.333, "formation_energy_eV_per_atom": -0.507, "structure_is_from": "the Materials Project"}], "energy_above_that_mixture_meV_per_atom": 4}, "structure": {"cell": {"a": 4.277, "b": 6.057, "c": 12.816}, "sites": [["Rh", "4g", 0, 0.238, 0], ["Rh", "8l", 0, 0.2561, 0.3297], ["Zn", "2b", 0, 0.5, 0.5], ["Zn", "4i", 0, 0, 0.1681], ["Zn", "4j", 0.5, 0, 0.335], ["In", "2c", 0.5, 0.5, 0]], "relaxed_in": "r²SCAN", "before_relaxation": {"source": "a calculated one from the Alexandria database", "space_group": "Immm", "cell": {"a": 4.319, "b": 6.143, "c": 12.973}, "sites": [["Rh", "4g", 0, 0.2381, 0], ["Rh", "8l", 0, 0.256, 0.3299], ["Zn", "2b", 0, 0.5, 0.5], ["Zn", "4i", 0, 0, 0.1682], ["Zn", "4j", 0.5, 0, 0.3348], ["In", "2c", 0.5, 0.5, 0]]}}, "notes_on_the_results": {"notes": ["The relaxed crystal is itself among the listed phases, one from Alexandria.", "No lower state came from starting with parallel spins."]}, "run_times": {"relaxation_and_ground_state": ["The learned potential PET-MAD, first guess at the structure, which DFT may not use (12 atoms): 11 s on 4 vCPUs (AMD EPYC).", "r²SCAN single point, 5 runs (12 atoms): from 15 s (192 k-points, light settings) to 34 s (540 k-points) on 4 vCPUs (AMD EPYC), summing to 1.9 min.", "r²SCAN relaxation (12 atoms, 240 k-points, 4 steps): 10 s on 16 vCPUs (AMD EPYC).", "r²SCAN single point with band energies (12 atoms, 243 k-points, bands at 220 k-points): 15 s on 16 vCPUs (AMD EPYC).", "Together these used 15 vCPU-minutes."]}}